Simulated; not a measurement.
{"formula": "Pd3AuZn8", "space_group": "C2/m", "property": "orbital make-up of the electronic states", "method": {"name": "r²SCAN, with Löwdin's projections of the states", "program": "our DFT code", "known_error": "In our tests on 61 crystals, our DFT code and VASP agreed within 0.05 eV on a centre and 1 point on a share nine times in ten, but another choice of orbitals often changes a share by 10 to 60% of itself, and typically moves a centre by 0.1 eV, or by 0.3 for an early metal's d and 0.7 for a metal's p."}, "notes": ["Our DFT code projects the states on free atoms' orbitals, made orthogonal by Löwdin's method, and our own script averages over energy, so counts and shares are approximate.", "A shell's centre is the mean energy of the middle 80% of its filled states, over all its element's atoms, and its marks are the means around their 10% and 90% points. Its count includes its share of the bonds, so a formally empty shell has one too.", "In our tests against measurement (in arXiv:1505.05245 and arXiv:2007.11150), r²SCAN put the d states of Zn and Cd 1.6 to 3.2 eV too high.", "Energies are from the Fermi level, and states are counted down to −12 eV, or −17 for Zn 3d. A shell may have gaps between its marks, so its centre is a mean and needn't be a level. Weight in a distant band can pull a mark far out, and the centre too.", "Densities of states are of both spins, and are converged to about 5%, except beside narrow peaks and in dips. Those at the Fermi level are averaged over about 0.1 eV, so beside a steep edge they take in its tail.", "These states are calculated without spin–orbit coupling, which would split Au 5d."], "caution": "Some of these results are doubtful; see the notes after them.", "values": {"filled_shells": {"Pd 4d": {"electrons_per_atom": 9.6, "centre_eV": -3.4, "lower_mark_eV": -5.6, "upper_mark_eV": -2.0}, "Au 5d": {"electrons_per_atom": 9.8, "centre_eV": -5.31, "lower_mark_eV": -7.1, "upper_mark_eV": -3.4}, "Zn 3d": {"electrons_per_atom": 10.0, "centre_eV": -7.84, "lower_mark_eV": -8.4, "upper_mark_eV": -7.1}}, "states_at_the_fermi_level_per_eV_per_atom": 0.28, "mean_states_per_eV_per_atom_in_ranges_from_the_fermi_level": {"−1.5 to 0 eV": 0.28, "−0.3 to 0 eV": 0.25, "0 to 0.3 eV": 0.28, "0 to 1.5 eV": 0.22}, "shares_at_the_fermi_level_percent": {"Pd 4d": 24, "Au 5d": 3, "Zn 3d": 1, "the rest": 72}, "states_at_the_fermi_level_per_eV_per_atom_of_its_element": {"Pd 4d": 0.27, "Au 5d": 0.095, "Zn 3d": 0.005}}, "structure": {"cell": {"a": 5.51, "b": 8.389, "c": 7.396, "beta": 88.58}, "sites": [["Pd", "2a", 0, 0, 0], ["Pd", "4h", 0, 0.2452, 0.5], ["Au", "2b", 0, 0.5, 0], ["Zn", "4i", 0.1804, 0, 0.6691], ["Zn", "4i", 0.3165, 0, 0.3464], ["Zn", "8j", 0.2038, 0.2465, 0.171]], "relaxed_in": "r²SCAN", "starting_structure": "a calculated one from the Alexandria database"}, "ground_state": {"method": "r²SCAN", "program": "our DFT code", "energy_above_hull_meV_per_atom": 64, "magnetic_order": "none"}, "notes_on_the_results": {"notes": ["Within 1.5 eV of the Fermi level the density of states, per eV and atom and averaged over about 0.1 eV, is highest (0.30) at the lower end of that range. Within 1.5 eV of the Fermi level it is lowest (0.18) at +0.65 eV.", "The rest of the states lies in shells that aren't named, such as most elements' outer s, or in no orbital, as between the atoms. At the Fermi level it is so large that the named shells are a poor description. Most metals' empty p shells aren't projected on, so their neighbours' counts and shares take in part of that weight."]}, "run_times": {"this_property": ["Our DFT code, r²SCAN single point with density of states (12 atoms, 320 k-points, 1,764-point k-mesh for the density of states): 37 s on 16 vCPUs (AMD EPYC)."]}}